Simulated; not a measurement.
{"formula": "Cu3AuS2", "space_group": "P1", "property": "elastic stiffness", "method": {"name": "r²SCAN, from the stresses under strains of about 1% with the atoms relaxed, at 0 K", "program": "dft", "known_error": "In our tests of r²SCAN on semiconductors and insulators without moments, the bulk modulus was typically 6% from the measured one (167 crystals), and the shear modulus 4%, mostly too high (57)."}, "notes": ["The constants are the independent ones, in Voigt's notation, with x along a and y in the plane of a and b.", "The first three moduli are a polycrystal's, as Hill's means of Reuss's and Voigt's bounds, and they give the sound speeds and the Debye temperature. The hydrostatic bulk modulus is a single crystal's, in the limit of zero pressure. The minimum conductivity is Cahill's estimate of what vibrations alone would carry in the same solid fully disordered, at high temperature, and isn't the crystal's.", "An elastically stable crystal can still have unstable vibrations.", "The values leave out spin–orbit coupling.", "The remaining notes are on the crystal's structure and ground state.", "r²SCAN puts Cu's and Ag's filled d levels too high, so such a compound's gap is typically 0.6 to 1.1 eV too narrow, and can close."], "caution": "Some of these results are doubtful; see the notes after them.", "structure": {"cell": {"a": 4.015, "b": 4.547, "c": 5.902, "alpha": 86.36, "beta": 88.67, "gamma": 77.95}, "sites": [["Cu", "1a", 0, 0, 0], ["Cu", "1a", 0.2867, 0.4772, 0.5858], ["Cu", "1a", 0.5649, 0.4271, 0.1937], ["Au", "1a", 0.7389, 0.9255, 0.5813], ["S", "1a", 0.4462, 0.1893, 0.8871], ["S", "1a", 0.992, 0.6392, 0.2781]], "relaxed_in": "r²SCAN", "starting_structure": "a calculated one from the Alexandria database"}, "values": {"bulk_modulus_GPa": 61.8, "shear_modulus_GPa": 19.3, "young_modulus_GPa": 52.4, "poisson_ratio": 0.36, "elastically_stable": true, "elastic_constants_GPa": {"C11": 114, "C12": 51.2, "C13": 67.6, "C22": 62.4, "C23": 64.1, "C33": 115, "C44": 37.7, "C55": 23.3, "C66": 19.4, "C14": 4.1, "C15": 2.6, "C16": -5.2, "C24": 7.0, "C25": -4.7, "C26": -14.3, "C34": 5.0, "C35": 2.8, "C36": -10.1, "C45": -13.9, "C46": -5.0, "C56": 4.6}, "density_g_per_cm3": 7.13, "hydrostatic_bulk_modulus_GPa": 50.7, "bulk_modulus_bounds_GPa": [50.7, 73.0], "shear_modulus_bounds_GPa": [15.2, 23.3], "universal_anisotropy_index": 3.1, "bulk_over_shear_modulus": 3.21, "young_moduli_along_x_y_z_GPa": [65.1, 19.2, 43.8], "linear_compressibilities_along_x_y_z_per_TPa": [1.68, 20.6, -2.51], "longitudinal_sound_speed_km_per_s": 3.5, "transverse_sound_speed_km_per_s": 1.64, "mean_sound_speed_km_per_s": 1.85, "debye_temperature_K": 212, "minimum_lattice_thermal_conductivity_W_per_m_K": 0.56}, "ground_state": {"method": "r²SCAN", "program": "dft", "energy_above_hull_meV_per_atom": 48, "magnetic_order": "none"}, "notes_on_the_results": {"notes": ["The crystal is so anisotropic that its polycrystal's moduli are only a rough guide."]}, "run_times": {"this_property": ["r²SCAN relaxation in a fixed cell for the elastic constants, 13 runs (6 atoms, 528 k-points): from 17 s (2 steps) to 32 s (4 steps) on 16 vCPUs (AMD EPYC), summing to 5.8 min.", "r²SCAN single point for the elastic constants (6 atoms, 528 k-points): 10 s on 16 vCPUs (AMD EPYC).", "Together these used 96 vCPU-minutes."]}}